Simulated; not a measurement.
{"formula": "CaV4O9", "space_group": "P4/n", "property": "a calculation that gave no result", "of": {"calculation": "a search for hops in a learned potential", "settings": {"ion": "O", "by": "interstitial"}}, "method": {"name": "a search for hops in a learned potential, for the crystal as relaxed in r²SCAN+U (U = 1 eV on V)", "program": "UPET 0.3.1, and the DFT code"}, "notes": ["The remaining notes are on the crystal's structure and ground state.", "r²SCAN+U can choose the wrong magnetic order, or give one to a crystal that really has none.", "A U can give moments to a compound with one d electron that really has none, as it does the metal SrVO₃, and VO₂, whose ions really pair."], "caution": "The crystal's structure or ground state is in some doubt; see the notes after the results.", "structure": {"origin_choice": 2, "cell": {"a": 8.302, "c": 5.012}, "sites": [["Ca", "2c", 0.25, 0.25, 0.3363], ["V", "8g", 0.0366, 0.6589, 0.1304], ["O", "2a", 0.25, 0.75, 0], ["O", "8g", 0.0005, 0.3225, 0.5557], ["O", "8g", 0.0435, 0.1431, 0.0338]], "relaxed_in": "r²SCAN+U (U = 1 eV on V)", "starting_structure": "a measured one from the Crystallography Open Database"}, "ground_state": {"method": "r²SCAN+U", "program": "dft", "energy_above_hull_meV_per_atom": 8, "magnetic_order": "antiferromagnetic", "kind_of_order_is_decided_in_this_method": false}, "notes_on_the_results": {"notes": ["No barrier is given for interstitial O, since the search in the learned potential failed to reach the saddle of a hop that may decide the barrier. So DFT had no sound path to calculate. The search ran in the learned potential PET-OMat, in a supercell of 56 atoms that repeats every 8.3 Å, with the crystal's lattice held. The interstitial and its saddles were then relaxed again in a cell of 224 atoms (15.4 Å), whose energies are given. The potential has no notion of charge. The interstitial can rest in several forms. Form A is a pair of O atoms 2.38 Å apart that share one O1 site. Form B, which is 0.23 eV higher, is at (0.19, 0.23, 0.76), with 2 V at 1.96 Å and 1 Ca at 2.17 Å. Energies are counted from the interstitial's lowest form. The interstitial's lowest hops are one from form A to form B, in which 3 atoms move together, by 2.76, 2.40 and 0.88 Å, with its saddle at 0.25 eV; one from form A to form B, in which 3 atoms move, but not in step, by 2.70, 2.56 and 1.52 Å, at 0.29 eV; one from form A to form A, of 0.78 Å, at 0.29 eV; one from form A to form B, in which 3 atoms move together, by 2.56, 2.14 and 1.52 Å, at 0.37 eV; one from form A to form B, in which 3 atoms move, but not in step, by 2.40, 2.06 and 0.88 Å, at 0.44 eV. Of 30 candidate hops, 16 were followed to a saddle. As the potential relaxes them, without DFT, the hops that it followed to a saddle cross the crystal along ⟨110⟩ at 0.25 eV, which is at best an upper limit. That figure doesn't count as a value. As the potential relaxes it, a form of the interstitial has equivalent places 0.7 Å apart, which the search counts as one. No saddle was sought for the step between them, so if the path needs that step, the barrier may be higher. Halfway along, and roughly relaxed by the potential in the smaller cell, 2 hops whose saddles weren't reached lie at 0.17 eV and 0.29 eV. The search broke down there, so that is no result. Their bands had their highest images at 0.58 eV and 24.86 eV when given up, which is no result either. Every barrier, place, length and energy here, but the perfect crystal's, comes from structures that the learned potential relaxed and DFT didn't. Fixed settings of the search for hops, unless a run says otherwise: BFGS relaxes the defect's forms to 0.015 eV/Å or for 150 steps, whichever comes first. Each hop is first relaxed halfway along, in up to 5 of the roomiest ways past the atoms in between. Only hops that may bear on a barrier, and a few more, get a band, by one of those ways. Another way gets one only if its middle lies below that band's top, so a lower way can be missed. A band starts with 5 to 9 images between its ends, and has springs of 1 eV/Å² and the improved tangent. FIRE moves it to 0.3 eV/Å or for 25 steps, and then, with its top image climbing and looser limits for the others, to 0.04 eV/Å or for 80 steps. A band that passes a resting place is split there. A top image that hasn't settled is then moved on its own, by BFGS. A hop is given up if its ends relax to other places, if over 0.12 eV/Å is left on its top image, or if an atom jumps over 2.2 Å between images. In a larger cell BFGS relaxes each form and saddle to 0.01 eV/Å or for 110 steps, with a saddle kept from moving along its band. Any band still running 120 minutes into the search is stopped, and so is any relaxation at 180 minutes. Within one search, any second potential only recalculates the energies, with no atom moved, and its figures aren't given here.", "The remaining notes are on the crystal's structure and ground state.", "Learned potentials relaxed some other structures of this formula and put them higher, and DFT didn't calculate them, so one may still be lower.", "The magnetic order is undecided, since the lowest states are too close to rank with confidence."]}, "run_times": {"this_calculation": ["The learned potential PET-OMat, relaxations and nudged elastic bands for an interstitial's hops, then single points of the smaller cell in MACE-MPA-0 (57 atoms, at least 16 paths, minima and saddles relaxed again with 225 atoms): 38 min on 16 vCPUs (Intel Xeon)."]}}